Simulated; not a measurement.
{"formula": "HfPdSn", "space_group": "F-43m", "property": "relaxed structure and ground state", "method": {"name": "BLYP", "program": "dft", "in_general": "The crystal is relaxed with density functional theory in a plane-wave PAW code, using BLYP, a GGA functional, with spin. DFT starts from a learned potential's guess (PET-MAD or PET-OMat) where that lies near the starting structure, and from the starting structure too where the guess goes far. A few collinear magnetic orders are tried wherever a moment survives, and the relaxation keeps the starting symmetry unless such an order lowers it. All this is at 0 K, for perfectly ordered crystals, without zero-point energy, spin–orbit coupling, a Hubbard U or long-range dispersion forces."}, "values": {"volume_Å3_per_atom": 22.46, "density_g_per_cm3": 9.95, "formation_energy_eV_per_atom": -0.641, "band_gap_eV": 0.4, "least_direct_gap_eV": 1.22, "magnetic_order": "none"}, "structure": {"cell": {"a": 6.459}, "sites": [["Hf", "4a", 0, 0, 0], ["Pd", "4c", 0.25, 0.25, 0.25], ["Sn", "4b", 0.5, 0.5, 0.5]], "relaxed_in": "BLYP", "starting_structure": "a measured one from the Crystallography Open Database", "before_relaxation": {"space_group": "F-43m", "cell": {"a": 6.299}, "sites": [["Hf", "4a", 0, 0, 0], ["Pd", "4c", 0.25, 0.25, 0.25], ["Sn", "4b", 0.5, 0.5, 0.5]]}}, "measured": ["Measured at an unlisted temperature: a = 6.299 Å (Marazza et al., Journal of the Less-Common Metals 39, 341, 1975; COD 1527754). The relaxed volume is 7.8% larger."], "notes_on_the_results": {"notes": ["Relaxed HfPdSn: space group F-43m, 3 atoms in the primitive cell, 22.46 Å³ per atom, 9.95 g/cm³", "Neighbours: Hf has 4 Pd at 2.80 Å and 6 Sn at 3.23 Å. Pd has 4 Sn at 2.80 Å and 4 Hf at 2.80 Å. Sn has 4 Pd at 2.80 Å and 6 Hf at 3.23 Å.", "Formation energy: −0.641 eV per atom, from hcp Hf (space group P6_3/mmc), fcc Pd (space group Fm-3m, ferromagnetic in BLYP, unlike the real metal) and grey Sn (space group Fd-3m).", "Magnetism: no moments survive from a start with parallel spins.", "Band gap (BLYP): 0.40 eV, indirect, from Γ to X. The least direct gap is 1.22 eV, at X."]}, "run_times": {"this_calculation": ["BLYP single point, 2 runs (3 atoms): 3 s (5×5×5 k-mesh, spin-polarised) and 3 s (8×8×8 k-mesh) on 4 vCPUs (AMD EPYC).", "BLYP relaxation (3 atoms, 7×7×7 k-mesh, 4 steps): 3 s on 4 vCPUs (AMD EPYC).", "BLYP single point with band energies, 2 runs (3 atoms, 7×7×7 k-mesh): 3 s (bands at 5 k-points) and 4 s (bands at 72 k-points) on 4 vCPUs (AMD EPYC).", "Together these used 64 vCPU-seconds."]}}